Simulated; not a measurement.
{"series": "A free film of a compound in the phase rutile (P4₂/mnm) with (101) faces, 6 layers of cations thick, in a 2×1 cell, at its crystal's own lattice, with 1 × (NH3 taken up) on each face of the cell", "what_changes": "the compound", "about": "These values are gathered from the members' own records, and the series may have further members that aren't given here. A pair of members is compared in the methods that have both. The methods disagree on it if two put it in opposite orders, each by more than any stated margin, and it's otherwise too close to tell if one is within that margin. Signs are counted likewise. A percentage is null where the mean size is within the margin. Agreement between methods doesn't show that they're right.", "quantities": [{"quantity": "the mean surface energy of its two faces, against free NH3 at 0 K, in J/m²", "methods_and_checks": ["Single points, in VASP unless another code is named, on r²SCAN+rVV10 structures that the learned potential PET-MAD searched, at 0 K with static nuclei. One-shot HSE06 is HSE06's energy and levels on r²SCAN+rVV10's orbitals, without self-consistency. r²SCAN+rVV10's adsorption energies of water, with no vibrations, against 10 heats measured on oxides' powders: 39% off on average (our mark is 25%), and 10 are too large in size; the changes between them are 59% off (mark 50%), and 26 of 33 go the right way. This missed our marks. r²SCAN+rVV10's adsorption energies of water and ammonia, with no vibrations, against 6 from thermal desorption off single faces of TiO2 and MgO: 24% off on average (our mark is 25%), and 5 are too large in size; the changes between them are 40% off (mark 50%), and 6 of 6 go the right way. This met our marks. r²SCAN+rVV10's surface energies with water, against 7 measured on powders: 62% off on average (our mark is 25%), and 0 are too large in size; the changes between them are 92% off (mark 50%), and 13 of 17 go the right way. This missed our marks. A search with twice the effort, from another seed, found a lower form, by over 0.02 J/m², in 3 of 34 films with an ending or moved ions that keep their phase. The largest gain was 0.09 J/m², or 8% of their mean surface energy. The records give the forms so found, but a film with no such start may have missed as much."], "members": [{"member": "TiO2", "r²SCAN+rVV10": 0.975, "r²SCAN": 0.801, "PBEsol": 0.692, "LDA": 0.813, "one-shot HSE06": 0.711}, {"member": "GeO2", "r²SCAN+rVV10": 1.392, "r²SCAN": 1.192, "PBEsol": 1.016, "LDA": 1.178, "one-shot HSE06": 1.122}], "agreement": {"margin": 0.02, "all methods": {"on_each_member's_sign": {"agree": 2, "disagree": 0}, "on_each_pair's_order": {"agree": 1, "disagree": 0}}, "r²SCAN against r²SCAN+rVV10": {"on_each_member's_sign": {"agree": 2, "disagree": 0}, "on_each_pair's_order": {"agree": 1, "disagree": 0}, "mean_difference": -0.187, "mean_absolute_difference_as_percent_of_the_mean_size": 15.8, "mean_absolute_difference_in_changes_between_members_as_percent_of_their_mean_size": 6.2}, "PBEsol against r²SCAN+rVV10": {"on_each_member's_sign": {"agree": 2, "disagree": 0}, "on_each_pair's_order": {"agree": 1, "disagree": 0}, "mean_difference": -0.329, "mean_absolute_difference_as_percent_of_the_mean_size": 27.8, "mean_absolute_difference_in_changes_between_members_as_percent_of_their_mean_size": 22.3}, "LDA against r²SCAN+rVV10": {"on_each_member's_sign": {"agree": 2, "disagree": 0}, "on_each_pair's_order": {"agree": 1, "disagree": 0}, "mean_difference": -0.188, "mean_absolute_difference_as_percent_of_the_mean_size": 15.9, "mean_absolute_difference_in_changes_between_members_as_percent_of_their_mean_size": 12.5}, "one-shot HSE06 against r²SCAN+rVV10": {"on_each_member's_sign": {"agree": 2, "disagree": 0}, "on_each_pair's_order": {"agree": 1, "disagree": 0}, "mean_difference": -0.267, "mean_absolute_difference_as_percent_of_the_mean_size": 22.6, "mean_absolute_difference_in_changes_between_members_as_percent_of_their_mean_size": 1.4}}}, {"quantity": "the film's energy over the compound's usual crystal, against free NH3 at 0 K, in meV per cation", "methods_and_checks": ["Single points, in VASP unless another code is named, on r²SCAN+rVV10 structures that the learned potential PET-MAD searched, at 0 K with static nuclei. One-shot HSE06 is HSE06's energy and levels on r²SCAN+rVV10's orbitals, without self-consistency. r²SCAN+rVV10's adsorption energies of water, with no vibrations, against 10 heats measured on oxides' powders: 39% off on average (our mark is 25%), and 10 are too large in size; the changes between them are 59% off (mark 50%), and 26 of 33 go the right way. This missed our marks. r²SCAN+rVV10's adsorption energies of water and ammonia, with no vibrations, against 6 from thermal desorption off single faces of TiO2 and MgO: 24% off on average (our mark is 25%), and 5 are too large in size; the changes between them are 40% off (mark 50%), and 6 of 6 go the right way. This met our marks. r²SCAN+rVV10's surface energies with water, against 7 measured on powders: 62% off on average (our mark is 25%), and 0 are too large in size; the changes between them are 92% off (mark 50%), and 13 of 17 go the right way. This missed our marks. A search with twice the effort, from another seed, found a lower form, by over 0.02 J/m², in 3 of 34 films with an ending or moved ions that keep their phase. The largest gain was 0.09 J/m², or 8% of their mean surface energy. The records give the forms so found, but a film with no such start may have missed as much."], "members": [{"member": "TiO2", "r²SCAN+rVV10": 253.4, "r²SCAN": 208.2, "PBEsol": 179.9, "LDA": 211.3, "one-shot HSE06": 184.9}, {"member": "GeO2", "r²SCAN+rVV10": 335.4, "r²SCAN": 287.2, "PBEsol": 244.9, "LDA": 283.8, "one-shot HSE06": 270.4}], "agreement": {"margin": 3.0, "all methods": {"on_each_member's_sign": {"agree": 2, "disagree": 0}, "on_each_pair's_order": {"agree": 1, "disagree": 0}}, "r²SCAN against r²SCAN+rVV10": {"on_each_member's_sign": {"agree": 2, "disagree": 0}, "on_each_pair's_order": {"agree": 1, "disagree": 0}, "mean_difference": -46.7, "mean_absolute_difference_as_percent_of_the_mean_size": 15.9, "mean_absolute_difference_in_changes_between_members_as_percent_of_their_mean_size": 3.7}, "PBEsol against r²SCAN+rVV10": {"on_each_member's_sign": {"agree": 2, "disagree": 0}, "on_each_pair's_order": {"agree": 1, "disagree": 0}, "mean_difference": -82.0, "mean_absolute_difference_as_percent_of_the_mean_size": 27.9, "mean_absolute_difference_in_changes_between_members_as_percent_of_their_mean_size": 20.7}, "LDA against r²SCAN+rVV10": {"on_each_member's_sign": {"agree": 2, "disagree": 0}, "on_each_pair's_order": {"agree": 1, "disagree": 0}, "mean_difference": -46.8, "mean_absolute_difference_as_percent_of_the_mean_size": 15.9, "mean_absolute_difference_in_changes_between_members_as_percent_of_their_mean_size": 11.6}, "one-shot HSE06 against r²SCAN+rVV10": {"on_each_member's_sign": {"agree": 2, "disagree": 0}, "on_each_pair's_order": {"agree": 1, "disagree": 0}, "mean_difference": -66.8, "mean_absolute_difference_as_percent_of_the_mean_size": 22.7, "mean_absolute_difference_in_changes_between_members_as_percent_of_their_mean_size": 4.3}}}, {"quantity": "the film's gap, in eV", "methods_and_checks": ["Single points, in VASP unless another code is named, on r²SCAN+rVV10 structures that the learned potential PET-MAD searched, at 0 K with static nuclei. One-shot HSE06 is HSE06's energy and levels on r²SCAN+rVV10's orbitals, without self-consistency. The crystals' ionisation energies in HSE06, one-shot or self-consistent, against 9 from photoemission on oxides and GaN: 7% off on average (our mark is 10%), and 3 are too large in size; the changes between them are 71% off (mark 50%), and 24 of 27 go the right way. This missed our marks. A search with twice the effort, from another seed, found a lower form, by over 0.02 J/m², in 3 of 34 films with an ending or moved ions that keep their phase. The largest gain was 0.09 J/m², or 8% of their mean surface energy. The records give the forms so found, but a film with no such start may have missed as much. With hydrogen on the faces, the levels depend on which of several nearly tied arrangements is lowest. In 33 of our first 94 watered films with several forms, those within 0.1 eV of each other differed by over 0.5 eV in the vacuum's step, and by up to 1.9 eV, or 30% of an ionisation energy. One-shot gaps are wider than self-consistent ones by 10% in TiO2, 32% in CeO2, and within 5% of them in our other compounds that had both."], "members": [{"member": "TiO2", "r²SCAN+rVV10": 2.42, "one-shot HSE06": 4.02}, {"member": "GeO2", "r²SCAN+rVV10": 1.91, "one-shot HSE06": 3.11}], "agreement": {"margin": 0.05, "one-shot HSE06 against r²SCAN+rVV10": {"on_each_member's_sign": {"agree": 2, "disagree": 0}, "on_each_pair's_order": {"agree": 1, "disagree": 0}, "mean_difference": 1.4, "mean_absolute_difference_as_percent_of_the_mean_size": 64.7, "mean_absolute_difference_in_changes_between_members_as_percent_of_their_mean_size": 78.4}}}, {"quantity": "the crystal's ionisation energy through the film's faces, as their mean, in eV", "methods_and_checks": ["Single points, in VASP unless another code is named, on r²SCAN+rVV10 structures that the learned potential PET-MAD searched, at 0 K with static nuclei. One-shot HSE06 is HSE06's energy and levels on r²SCAN+rVV10's orbitals, without self-consistency. The crystals' ionisation energies in HSE06, one-shot or self-consistent, against 9 from photoemission on oxides and GaN: 7% off on average (our mark is 10%), and 3 are too large in size; the changes between them are 71% off (mark 50%), and 24 of 27 go the right way. This missed our marks. A search with twice the effort, from another seed, found a lower form, by over 0.02 J/m², in 3 of 34 films with an ending or moved ions that keep their phase. The largest gain was 0.09 J/m², or 8% of their mean surface energy. The records give the forms so found, but a film with no such start may have missed as much. With hydrogen on the faces, the levels depend on which of several nearly tied arrangements is lowest. In 33 of our first 94 watered films with several forms, those within 0.1 eV of each other differed by over 0.5 eV in the vacuum's step, and by up to 1.9 eV, or 30% of an ionisation energy. One-shot gaps are wider than self-consistent ones by 10% in TiO2, 32% in CeO2, and within 5% of them in our other compounds that had both."], "members": [{"member": "TiO2", "r²SCAN+rVV10": 5.6, "one-shot HSE06": 6.29}, {"member": "GeO2", "r²SCAN+rVV10": 6.08, "one-shot HSE06": 6.97}], "agreement": {"margin": 0.05, "one-shot HSE06 against r²SCAN+rVV10": {"on_each_member's_sign": {"agree": 2, "disagree": 0}, "on_each_pair's_order": {"agree": 1, "disagree": 0}, "mean_difference": 0.79, "mean_absolute_difference_as_percent_of_the_mean_size": 13.5, "mean_absolute_difference_in_changes_between_members_as_percent_of_their_mean_size": 41.7}}}, {"quantity": "the energy of the change from the bare film, against free NH3 at 0 K, in eV for each (NH3 taken up)", "methods_and_checks": ["Single points, in VASP unless another code is named, on r²SCAN+rVV10 structures that the learned potential PET-MAD searched, at 0 K with static nuclei. One-shot HSE06 is HSE06's energy and levels on r²SCAN+rVV10's orbitals, without self-consistency. r²SCAN+rVV10's adsorption energies of water, with no vibrations, against 10 heats measured on oxides' powders: 39% off on average (our mark is 25%), and 10 are too large in size; the changes between them are 59% off (mark 50%), and 26 of 33 go the right way. This missed our marks. r²SCAN+rVV10's adsorption energies of water and ammonia, with no vibrations, against 6 from thermal desorption off single faces of TiO2 and MgO: 24% off on average (our mark is 25%), and 5 are too large in size; the changes between them are 40% off (mark 50%), and 6 of 6 go the right way. This met our marks. r²SCAN+rVV10's surface energies with water, against 7 measured on powders: 62% off on average (our mark is 25%), and 0 are too large in size; the changes between them are 92% off (mark 50%), and 13 of 17 go the right way. This missed our marks. A search with twice the effort, from another seed, found a lower form, by over 0.02 J/m², in 3 of 34 films with an ending or moved ions that keep their phase. The largest gain was 0.09 J/m², or 8% of their mean surface energy. The records give the forms so found, but a film with no such start may have missed as much."], "members": [{"member": "TiO2", "r²SCAN+rVV10": -1.522, "r²SCAN": -1.366, "PBEsol": -1.361, "LDA": -1.718, "one-shot HSE06": -1.224}, {"member": "GeO2", "r²SCAN+rVV10": -1.944, "r²SCAN": -1.733, "PBEsol": -1.709, "LDA": -2.215, "one-shot HSE06": -1.388}], "agreement": {"margin": 0.03, "all methods": {"on_each_member's_sign": {"agree": 2, "disagree": 0}, "on_each_pair's_order": {"agree": 1, "disagree": 0}}, "r²SCAN against r²SCAN+rVV10": {"on_each_member's_sign": {"agree": 2, "disagree": 0}, "on_each_pair's_order": {"agree": 1, "disagree": 0}, "mean_difference": 0.183, "mean_absolute_difference_as_percent_of_the_mean_size": 10.6, "mean_absolute_difference_in_changes_between_members_as_percent_of_their_mean_size": 13.0}, "PBEsol against r²SCAN+rVV10": {"on_each_member's_sign": {"agree": 2, "disagree": 0}, "on_each_pair's_order": {"agree": 1, "disagree": 0}, "mean_difference": 0.198, "mean_absolute_difference_as_percent_of_the_mean_size": 11.4, "mean_absolute_difference_in_changes_between_members_as_percent_of_their_mean_size": 17.5}, "LDA against r²SCAN+rVV10": {"on_each_member's_sign": {"agree": 2, "disagree": 0}, "on_each_pair's_order": {"agree": 1, "disagree": 0}, "mean_difference": -0.233, "mean_absolute_difference_as_percent_of_the_mean_size": 13.5, "mean_absolute_difference_in_changes_between_members_as_percent_of_their_mean_size": 17.8}, "one-shot HSE06 against r²SCAN+rVV10": {"on_each_member's_sign": {"agree": 2, "disagree": 0}, "on_each_pair's_order": {"agree": 1, "disagree": 0}, "mean_difference": 0.427, "mean_absolute_difference_as_percent_of_the_mean_size": 24.6, "mean_absolute_difference_in_changes_between_members_as_percent_of_their_mean_size": 61.1}}}, {"quantity": "the mean surface stress, in N/m", "methods_and_checks": ["Single points, in VASP unless another code is named, on r²SCAN+rVV10 structures that the learned potential PET-MAD searched, at 0 K with static nuclei. One-shot HSE06 is HSE06's energy and levels on r²SCAN+rVV10's orbitals, without self-consistency. It hasn't been checked against measurements. A search with twice the effort, from another seed, found a lower form, by over 0.02 J/m², in 3 of 34 films with an ending or moved ions that keep their phase. The largest gain was 0.09 J/m², or 8% of their mean surface energy. The records give the forms so found, but a film with no such start may have missed as much."], "members": [{"member": "TiO2", "r²SCAN+rVV10": 0.17}, {"member": "GeO2", "r²SCAN+rVV10": 2.63}]}]}